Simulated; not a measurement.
{"formula": "Co5ZnGa4", "space_group": "P4/mmm", "property": "magnetic moments under pressure", "method": {"name": "r²SCAN, from cells of slightly less and more volume with the shape and atoms relaxed, at 0 K", "program": "dft", "known_error": "In our tests of r²SCAN on three strongly magnetic metals, the net moment's fall with pressure was within 12% of the measured one in two of them, but three times too small in YFe₂, and in 29 crystals whose d ln m/d ln V was 1 or more, another meta-GGA found no magnetic order in half, and typically differed by a factor of two in the rest."}, "notes": ["The remaining notes are on the crystal's structure and ground state.", "r²SCAN puts the magnetic metals Cr, Fe and Co too low in energy beside many of their compounds, so one that has been made can seem unstable, most of all where that element is among its competing phases.", "r²SCAN can give a metal moments that are too large, or that the real one lacks, and can choose the wrong order."], "caution": "The crystal's structure or ground state is in some doubt; see the notes after the results.", "values": {"log_moment_slope_with_log_volume": 4.07, "hydrostatic_bulk_modulus_GPa": 158}, "structure": {"cell": {"a": 2.882, "c": 14.089}, "sites": [["Co", "1a", 0, 0, 0], ["Co", "2g", 0, 0, 0.1991], ["Co", "2g", 0, 0, 0.3973], ["Zn", "1d", 0.5, 0.5, 0.5], ["Ga", "2h", 0.5, 0.5, 0.1003], ["Ga", "2h", 0.5, 0.5, 0.3019]], "relaxed_in": "r²SCAN", "starting_structure": "a calculated one from the Alexandria database"}, "ground_state": {"method": "r²SCAN", "program": "dft", "energy_above_hull_meV_per_atom": 19, "magnetic_order": "antiferromagnetic"}, "notes_on_the_results": {"notes": ["With 2% less and more volume (steps of 0.02 in ln V), and the shape and atoms relaxed, in the same magnetic order, the pressure changes by +3.34 and −2.97 GPa, which is a bulk modulus of 158 GPa. Each 1% of volume changes a by 0.35% and c by 0.31%.", "The integral of the spin density's size, which is 0.49 μB per atom, changes by −8.19% when squeezed and by +8.09% when stretched, so d ln m/d ln V is 4.07.", "The remaining notes are on the crystal's structure and ground state.", "In its magnetic order, a distortion strains the crystal by up to 2.2%, which is averaged out in the structure that is given."]}, "run_times": {"this_property": ["r²SCAN relaxation in a fixed cell, 6 runs (20 atoms, 459 k-points, spin-polarised): from 31 s to 2.8 min (both of those: 3 steps) on 16 vCPUs, summing to 7.3 min."]}}